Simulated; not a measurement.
{"formula": "Sc4AsS2", "space_group": "Cmcm", "property": "plasma frequency and Fermi velocity", "method": {"name": "r²SCAN", "program": "The DFT code and BoltzTraP2 26.3.1", "known_error": "In our tests on 28 metals, its plasma frequencies missed the measured ones by 13% in the median and were mostly too high, most of all in the magnets Fe and FeSn, at 1.7 and 2.6 times the measured."}, "notes": ["BoltzTraP2 interpolated the bands from 147 irreducible k-points. The sums over the Fermi surface are at 300 K, without spin–orbit coupling. The plasma frequency is Drude's, unscreened. All electrons are taken to have one mean free path λ, which isn't calculated. Correlations that make electrons heavier are left out."], "values": {"plasma_frequency_eV": 2.14, "rms_fermi_velocity_1e5_m_per_s": 2.49, "resistivity_times_mean_free_path_1e-16_ohm_m2": 28.6, "lowest_plasma_frequency_eV": 2.07, "highest_plasma_frequency_eV": 2.28, "resistivity_times_mean_free_path_along_best_axis_1e-16_ohm_m2": 23.8, "resistivity_times_mean_free_path_along_worst_axis_1e-16_ohm_m2": 33.4}, "structure": {"cell": {"a": 3.698, "b": 11.968, "c": 12.138}, "sites": [["Sc", "4a", 0, 0, 0], ["Sc", "4c", 0, 0.4445, 0.25], ["Sc", "8f", 0, 0.2705, 0.6216], ["As", "4c", 0, 0.1074, 0.25], ["S", "8f", 0, 0.3648, 0.0612]], "relaxed_in": "r²SCAN", "starting_structure": "a calculated one from the Open Quantum Materials Database"}, "ground_state": {"method": "r²SCAN", "program": "dft", "energy_above_hull_meV_per_atom": 11, "magnetic_order": "none"}, "notes_on_the_results": {"notes": ["The plasma frequency is 2.28 eV along b, 2.08 along c and 2.07 along a, with a root mean square of 2.14.", "The resistivity times λ is 23.8 × 10⁻¹⁶ Ω m² along b, 30.5 along a and 33.4 along c, with a harmonic mean of 28.6."]}, "run_times": {"this_property": ["r²SCAN single point with band energies, 3 runs (14 atoms, 192 k-points): from 12 s (bands at 68 k-points) to 25 s (bands at 320 k-points) on 16 vCPUs (AMD EPYC), summing to 54 s.", "BoltzTraP2, band interpolation and Boltzmann transport, 2 runs (14 atoms): 2 s (6 bands, 68 irreducible k-points) and 3 s (7 bands, 147 irreducible k-points) on 4 vCPUs (AMD EPYC).", "Together these used 15 vCPU-minutes."]}}